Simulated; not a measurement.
{"formula": "FePdBr4", "space_group": "I-4", "property": "magnetic ordering temperature, exchange couplings and magnons", "method": {"name": "r²SCAN+U+rVV10 (U = 2.5 eV on Fe) fit to collinear orders' energies, with a classical Monte Carlo", "program": "The DFT code and UppASD 6.0.2", "known_error": "On oxides and fluorides with a U it was mostly too low, and came within a quarter of the measured ordering temperature for 7 of 9 in our first test but only 1 of 11 in a second, where it gave 0.1 to 2 times the measured one, and it was far too high for a ferromagnetic iodide."}, "notes": ["The couplings are from the energies of collinear orders, with the relaxed crystal held. 12 runs were made, in cells of up to 24 atoms. The k-meshes have 16 to 36 points.", "The magnons are from linear spin-wave theory without anisotropy.", "The Curie–Weiss temperature is much rougher than an ordering temperature, and can have the wrong sign where couplings compete.", "A coupling's neighbours are the number of such pairs that an atom of its first site has, on average.", "With the same couplings, quantum spins S would have mean-field and Curie–Weiss temperatures (S + 1)/S times as large as these classical ones.", "With a U the couplings and magnons may still be too strong. Classical spins order too low, which can hide that in the temperature.", "The remaining notes are on the crystal's structure and ground state.", "In our tests on five chlorides and bromides, the gap in r²SCAN with a U was up to 1.5 eV too narrow.", "r²SCAN+U+rVV10 can choose the wrong magnetic order, or give one to a crystal that really has none."], "values": {"neel_temperature_K": 33, "mean_field_temperature_K": 43, "curie_weiss_temperature_K": -44, "model_keeps_the_order": true, "magnon_bandwidth_meV": 5.6, "fastest_magnon_speed_km_per_s": 3.0, "mean_spins_with_what_they_induce_μB": {"Fe": 4.0}, "chief_couplings": [{"pair": "Fe–Fe", "distance_Å": 6.03, "neighbours": 8, "spins": "opposed", "J_meV": -1.4}, {"pair": "Fe–Fe", "distance_Å": 6.85, "neighbours": 2, "spins": "parallel", "J_meV": -0.06}]}, "structure": {"cell": {"a": 7.014, "c": 6.852}, "sites": [["Fe", "2a", 0, 0, 0], ["Pd", "2c", 0, 0.5, 0.25], ["Br", "8g", 0.1743, 0.1962, 0.2428]], "relaxed_in": "r²SCAN+U+rVV10 (U = 2.5 eV on Fe)", "starting_structure": "a calculated one from the Alexandria database"}, "ground_state": {"method": "r²SCAN+U+rVV10", "program": "dft", "energy_above_hull_meV_per_atom": 92, "magnetic_order": "antiferromagnetic"}, "notes_on_the_results": {"notes": ["They are fitted to E = −Σ J e·e over pairs of unit vectors, so a positive J favours parallel spins. There are 3 couplings, out to 7.0 Å, which take in those of longer bonds. Of the couplings, 1 is too small to tell from none, and taken as none. The fit misses the energies by 0.04 meV per spin, where those energies span 11 meV per spin.", "All of one atom's couplings add up to: Fe +11.1 meV. In such a sum each counts as positive where it favours this order. In the model, parallel spins lie 11 meV per spin above this order, with the structure held.", "In the model this order is stable against every small turn, so no spiral, canting or other order lies lower."]}, "run_times": {"this_property": ["r²SCAN+U+rVV10 single point, 4 runs (12 atoms, spin-polarised): from 32 s (36 k-points) to 47 s (30 k-points) on 4 vCPUs (Intel Xeon), summing to 2.6 min.", "r²SCAN+U+rVV10 single point, 8 runs (spin-polarised): from 10 s (12 atoms, 32 k-points) to 26 s (24 atoms, 16 k-points) on 16 vCPUs (Intel Xeon), summing to 2.2 min.", "UppASD, classical Heisenberg Monte Carlo temperature scan with the model's ground state and spin waves (2 spins and 10 couplings per cell, supercells of some thousands of spins): 17 s on 16 vCPUs (AMD EPYC).", "Together these used 50 vCPU-minutes."]}}